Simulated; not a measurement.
{"material": "amorphous As₄₁Ge₂₈Te₂₄Se₇", "nominal_atomic_percent": {"As": 41.0, "Ge": 28.0, "Se": 7.0, "Te": 24.0}, "how_its_cells_were_made": "A learned potential (a NEP) cooled 6 melts of about 100 atoms (starting temperature 1200 K) at 0.7 K/ps, under 0.3 GPa, and another, PET-MAD, annealed them. VASP, in r²SCAN+rVV10 without spin, then relaxed each glass's atoms and volume at 0 K. The melts were cooled under a load, which was chosen to bring six trial glasses near their measured densities. So fast a quench leaves more disorder than a real glass has, and the composition may really crystallise or unmix.", "cell": "Number 3 of 6. One cell's values scatter about the glass's.", "atoms_in_the_cell": {"As": 40, "Ge": 27, "Se": 7, "Te": 23}, "structure": {"method": "A learned potential's quench, last relaxed in r²SCAN+rVV10 by our DFT code.", "cubic_cell_side_angstrom": 13.919, "positions_angstrom": {"As": [[1.97, 11.38, 9.2], [0.55, 2.47, 1.01], [0.26, 11.97, 3.25], [3.77, 12.87, 8.41], [0.46, 13.06, 10.34], [6.51, 2.4, 9.27], [9.3, 4.51, 0.93], [1.79, 13.77, 12.3], [12.41, 1.64, 11.57], [1.68, 4.75, 9.7], [3.39, 2.17, 6.94], [4.21, 10.87, 11.61], [10.15, 0.78, 9.49], [3.79, 4.1, 8.5], [6.0, 9.33, 10.68], [12.79, 6.58, 9.92], [9.87, 12.82, 1.41], [1.71, 5.41, 5.35], [12.87, 0.59, 1.17], [7.37, 13.17, 1.27], [13.57, 9.35, 0.58], [7.2, 12.56, 10.44], [7.27, 10.63, 8.97], [9.94, 10.41, 0.97], [7.61, 0.68, 13.13], [9.08, 5.71, 12.69], [3.95, 4.95, 1.45], [11.58, 3.81, 10.69], [2.62, 1.17, 1.42], [8.2, 4.21, 9.22], [1.34, 11.0, 1.27], [3.87, 2.79, 2.77], [8.02, 9.58, 2.3], [6.63, 5.88, 12.67], [0.6, 1.4, 4.99], [4.8, 13.06, 10.64], [2.04, 5.43, 13.82], [11.12, 1.69, 13.68], [9.18, 3.55, 11.43], [9.91, 13.6, 12.96]], "Ge": [[12.47, 1.24, 3.59], [9.41, 1.61, 5.33], [5.46, 7.3, 0.53], [0.73, 2.1, 12.48], [7.85, 0.42, 8.89], [5.93, 9.95, 5.25], [13.07, 5.76, 2.59], [1.77, 13.92, 3.4], [2.41, 3.13, 4.76], [0.2, 12.63, 13.76], [10.88, 7.91, 7.13], [5.51, 5.81, 4.83], [5.57, 11.46, 7.36], [11.83, 9.47, 2.35], [2.3, 3.88, 11.91], [9.01, 7.59, 4.03], [2.27, 7.14, 10.11], [12.41, 10.11, 4.83], [7.62, 2.68, 0.65], [12.83, 0.2, 7.19], [3.74, 5.79, 6.74], [5.87, 2.31, 6.88], [12.49, 5.83, 5.1], [5.6, 3.91, 13.8], [6.46, 9.61, 0.31], [2.15, 8.5, 4.94], [1.89, 11.07, 4.92]], "Se": [[4.98, 11.47, 13.83], [11.08, 7.16, 2.04], [13.15, 7.96, 6.29], [0.28, 8.49, 10.23], [7.07, 3.87, 5.59], [7.46, 11.29, 3.88], [10.19, 5.89, 5.95]], "Te": [[7.04, 7.71, 6.19], [9.89, 9.93, 5.93], [3.15, 7.59, 12.68], [11.05, 13.34, 4.75], [12.53, 5.59, 12.37], [7.44, 5.84, 2.29], [1.07, 7.72, 2.49], [3.59, 8.11, 8.05], [4.38, 8.81, 3.47], [10.87, 3.24, 3.66], [0.79, 1.33, 8.99], [3.84, 12.85, 4.53], [8.16, 9.62, 12.27], [12.36, 11.21, 12.58], [6.42, 6.05, 10.1], [7.05, 13.59, 6.45], [4.45, 2.43, 12.05], [13.74, 4.37, 6.87], [10.77, 2.51, 7.61], [10.45, 7.79, 9.67], [0.35, 11.51, 7.07], [7.2, 1.33, 2.86], [11.16, 12.47, 8.71]]}}, "density": {"method": "The volume that VASP's r²SCAN+rVV10 gave after the learned potential's quench.", "known_error": "It was about 4% under the measured density in 32 chalcogenide glasses and films.", "g_per_cm3": 5.2}, "thermal_conductivity": {"method": "Calculated by the harmonic theory of Allen and Feldman, in r²SCAN+rVV10 without spin, by our plane-wave PAW DFT code. That relaxed the cell's atoms again at its volume, to 0.003 eV/Å, and found its force constants by perturbation theory, at 300 eV and Γ. They were interpolated to 4×4×4 wavevectors, with the long-ranged forces of the Born charges. A mode's diffusivity sums its couplings to the others by the heat flux, and we gave that sum's delta function a Gaussian's standard deviation of 0.41 meV, which is four spacings of the lower half of the modes. The modes have Bose–Einstein statistics, and the structure is frozen at every temperature. Anharmonicity, the long free paths of sound waves, any electrons' heat and a film's interfaces are left out.", "known_error": "It usually reads low, and it failed its check on changes. For about 35 chalcogenide glasses and films at room temperature, it gave a median of about 0.75 of the measured value, and 0.6 to 1.15 for eight in ten. Most bulk selenides read about 0.7, as did Ge₂Sb₂Te₅, the best-measured film, while one laboratory's films and two Te-rich glasses mostly read high. It followed the changes among bulk Ge–Ga–Se glasses, but among like tellurides it did worse than assuming none. Other temperatures are unchecked, and many such glasses soften or crystallise below 600 K.", "at_300_k_w_per_m_k": 0.162, "along_x_y_and_z_at_300_k_w_per_m_k": [0.165, 0.149, 0.172], "by_temperature_w_per_m_k": {"100 K": 0.147, "150 K": 0.155, "200 K": 0.159, "250 K": 0.161, "300 K": 0.162, "400 K": 0.163, "500 K": 0.163, "600 K": 0.164}}, "dielectric_response": {"method": "Perturbation theory in r²SCAN+rVV10 by our DFT code, on one shifted k-point, with the ions' part from the harmonic modes at Γ. One soft mode can dominate that part in a cell.", "known_error": "These weren't checked against measurements, and defect levels in a quenched cell's gap can inflate them. In 99 chalcogenide cells the electronic constant was a median 6% above that of a method in VASP, and the static one 9%. In this cell, the program warned that the k-points may be too few for this response.", "electronic_dielectric_constant": 18.4, "static_dielectric_constant": 27.5, "mean_born_charges_e": {"As": 0.01, "Ge": 1.95, "Se": -2.04, "Te": -1.69}}, "run_times": ["r²SCAN+rVV10 relaxation, perturbation theory with a field and Allen–Feldman sums in our DFT code (97 atoms): 973 s on 16 vCPUs (AMD EPYC)."]}